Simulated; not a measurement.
{"formula": "Tl5PS4F2", "space_group": "Amm2", "property": "refractive index and optical absorption", "method": {"name": "r²SCAN+rVV10 by independent particles, moved to HSE06's gap, without excitons, local fields, phonons or spin–orbit coupling", "program": "dft", "known_error": "In our tests on 54 crystals with direct gaps over 1.2 eV, it missed the refractive index measured below the gap by 3% on average, while Abbe numbers were about a quarter too high, and absorption near the edge was often only half the measured."}, "notes": ["Local fields, which are strong in a molecule or a molecular ion, would lower the index most along its bonds, and can halve the birefringence. If p, d or f levels of Tl form a band edge, spin–orbit coupling mixes them, which can brighten a weak or forbidden transition, though not one that parity forbids, and can shrink the spread between polarisations.", "The onsets share the error of HSE06's gap. In our tests on 150 semiconductors to which it gave 1 to 4 eV, HSE06 missed the measured gap by 0.3 eV on average, and was up to about 1 eV too narrow in ionic ones.", "In our tests on five halides of Tl or Pb, HSE06's gap with the coupling was 0.4 to 1.0 eV narrower than the measured one.", "Coordinates of k are in the reciprocal axes of the conventional cell.", "The remaining notes are on the crystal's structure and ground state.", "Without spin–orbit coupling, the gap in r²SCAN+rVV10 of a halide of Tl or Pb is typically about 10% too narrow.", "With spin–orbit coupling a gap in r²SCAN+rVV10 is usually too narrow, so it needn't be nearer the real one than the gap without."], "caution": "Some of these results are doubtful; see the notes after them.", "structure": {"cell": {"a": 8.167, "b": 9.785, "c": 7.503}, "sites": [["Tl", "2a", 0, 0, 0], ["Tl", "8f", 0.2247, 0.1814, 0.3674], ["P", "2b", 0.5, 0, 0.8982], ["S", "4c", 0.2939, 0, 0.7416], ["S", "4e", 0.5, 0.1712, 0.0558], ["F", "4d", 0, 0.2565, 0.1032]], "relaxed_in": "r²SCAN+rVV10", "starting_structure": "a calculated one from the Alexandria database"}, "values": {"refractive_index_at_long_wavelengths": 2.51, "electronic_permittivity": 6.32, "refractive_index_at_589_nm": 2.76, "refractive_index_at_589_nm_by_polarisation": {"along a": 2.78, "along b": 2.82, "along c": 2.68}, "birefringence_at_long_wavelengths": 0.079, "birefringence_at_589_nm": 0.138, "abbe_number": null, "onset_of_direct_absorption_at_1_per_μm_eV": 2.49, "onset_above_band_gap_eV": 0.29, "onset_of_direct_absorption_at_10_per_μm_eV": 2.86, "direct_absorption_at_589_nm_per_μm": 0, "efficiency_of_an_ideal_solar_cell_0.5_μm_thick_by_direct_absorption_percent": 11.0}, "ground_state": {"method": "r²SCAN+rVV10", "program": "dft", "energy_above_hull_meV_per_atom": 66, "magnetic_order": "none"}, "notes_on_the_results": {"notes": ["Every transition is moved up by 0.44 eV, which makes the least direct gap 2.42 eV, as in HSE06. The band gap in HSE06 is 2.20 eV, and without phonons nothing is absorbed between the two.", "The transition across r²SCAN+rVV10's least direct gap, at a point near k = (0, 0.67, 0), is weak: its Kane energy 2|p|²/m is 0.26 eV, as a mean over polarisations (0.77 along a, 0.00 along b and 0.00 along c). The first transition at that point whose mean Kane energy is 1 eV or more lies 0.82 eV higher.", "Some polarisation reaches 1 per μm at 2.43 eV, and at 2.65 eV all of them do, a spread of 0.22 eV. By axis, it is first reached at 2.43 eV along a, 2.58 eV along b and 2.65 eV along c.", "Up to 9 eV, the mean ε₂, smoothed by 0.1 eV, has a peak of 8.4 at 4.9 eV.", "The mean index rises by 0.3149 from 656 to 486 nm, for an Abbe number of 5.6, which doesn't count, since the crystal absorbs at or near those wavelengths.", "Sunlight (AM1.5G) offers 10.5 mA/cm² above the band gap of 2.20 eV, of which a film 500 nm thick on a mirror, with no reflection at its front, absorbs 6.3 by direct transitions. With only the radiative loss of a perfect absorber with that gap, a film's efficiency would be 11.0%.", "Spin–orbit coupling, which is left out, narrows the least direct gap by 0.14 eV, and may move the onsets by as much."]}, "run_times": {"this_property": ["HSE06 single point with band energies (12 atoms, 32 k-points, bands at 3 k-points): 18 s on 16 vCPUs (Intel Xeon).", "r²SCAN+rVV10 single point with independent-particle optics (12 atoms, 60 k-points, 30-point k-mesh for the optics, 109 bands, k·p interpolation between the k-points): 87 s on 4 vCPUs (Intel Xeon).", "r²SCAN+rVV10 single point with independent-particle optics (12 atoms, 60 k-points, 1 k-point for the optics, 22 empty bands): 46 s on 4 vCPUs (Intel Xeon).", "Together these used 14 vCPU-minutes."]}}